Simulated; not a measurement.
{"formula": "BaIn3Bi3", "space_group": "R-3", "property": "plasma frequency and Fermi velocity", "method": {"name": "r²SCAN+rVV10", "program": "The DFT code and BoltzTraP2 26.3.1", "known_error": "In our tests on 28 metals, its plasma frequencies missed the measured ones by 13% in the median and were mostly too high, most of all in the magnets Fe and FeSn, at 1.7 and 2.6 times the measured."}, "notes": ["BoltzTraP2 interpolated the bands from 568 irreducible k-points. The sums over the Fermi surface are at 300 K, without spin–orbit coupling. The plasma frequency is Drude's, unscreened. All electrons are taken to have one mean free path λ, which isn't calculated. Correlations that make electrons heavier are left out."], "values": {"plasma_frequency_eV": 3.08, "rms_fermi_velocity_1e5_m_per_s": 7.12, "resistivity_times_mean_free_path_1e-16_ohm_m2": 39.0, "lowest_plasma_frequency_eV": 0.8, "highest_plasma_frequency_eV": 3.73, "resistivity_times_mean_free_path_along_best_axis_1e-16_ohm_m2": 26.8, "resistivity_times_mean_free_path_along_worst_axis_1e-16_ohm_m2": 432}, "structure": {"cell": {"a": 8.766, "c": 22.558}, "sites": [["Ba", "6c", 0, 0, 0.1674], ["In", "18f", 0.0075, 0.3717, 0.3798], ["Bi", "18f", 0.0052, 0.2982, 0.5812]], "relaxed_in": "r²SCAN+rVV10", "starting_structure": "a calculated one from the Alexandria database"}, "ground_state": {"method": "r²SCAN+rVV10", "program": "dft", "energy_above_hull_meV_per_atom": 70, "magnetic_order": "none"}, "notes_on_the_results": {"notes": ["The plasma frequency is 3.73 eV in the ab plane and 0.80 along c, with a root mean square of 3.08. On their own k-mesh, these sums have 0.26 states per eV and atom at the Fermi level.", "The resistivity times λ is 26.8 × 10⁻¹⁶ Ω m² in the ab plane and 432 along c, with a harmonic mean of 39.0."]}, "run_times": {"this_property": ["r²SCAN+rVV10 single point with band energies, 7 runs (14 atoms, 98 k-points): from 18 s (bands at 30 k-points) to 82 s (bands at 320 k-points) on 16 vCPUs, summing to 5.6 min.", "BoltzTraP2, band interpolation and Boltzmann transport, 4 runs (14 atoms, 3 bands): from 3 s (30 irreducible k-points) to 4 s (568 irreducible k-points) on 4 vCPUs (AMD EPYC), summing to 13 s.", "Together these used 90 vCPU-minutes."]}}